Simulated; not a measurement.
{"formula": "SnSb6Te10", "space_group": "R-3m", "property": "spin–orbit splittings at the band edges", "method": {"name": "r²SCAN with spin–orbit coupling", "program": "dft", "known_error": "In our tests on 11 semiconductors with no atom heavier than tellurium, r²SCAN's split-off energies were typically 5% under the measured ones (in Carrier and Wei, arXiv:cond-mat/0403409), while its gaps are usually too narrow, and its spin splittings have had only one test against measurement (Sakano et al., arXiv:1205.3005)."}, "notes": ["The bands, and so the gap, were made self-consistent with spin–orbit coupling, with no atom moved.", "The crystal has an inversion, which with time reversal keeps every level twofold, so no band's spins are split.", "Coordinates of k are in the reciprocal axes of the conventional cell.", "The remaining notes are on the crystal's structure and ground state.", "The ground state's band edges weren't searched for again with spin–orbit coupling, so its gap with that may be too wide. The ground state's two gaps alone don't show whether spin–orbit coupling has inverted the bands.", "Without spin–orbit coupling, a narrow gap in r²SCAN+rVV10 of a compound of Sb, Te, Hg or Tl can be too wide as well as too narrow.", "With spin–orbit coupling a gap in r²SCAN+rVV10 is usually too narrow, unless the bands are inverted, so it needn't be nearer the real one than the gap without."], "caution": "Some of these results are doubtful; see the notes after them.", "structure": {"cell": {"a": 4.307, "c": 103.674}, "sites": [["Sn", "3a", 0, 0, 0], ["Sb", "6c", 0, 0, 0.2351], ["Sb", "6c", 0, 0, 0.2959], ["Sb", "6c", 0, 0, 0.4696], ["Te", "6c", 0, 0, 0.0536], ["Te", "6c", 0, 0, 0.1172], ["Te", "6c", 0, 0, 0.1808], ["Te", "6c", 0, 0, 0.3516], ["Te", "6c", 0, 0, 0.4153]], "relaxed_in": "r²SCAN+rVV10", "starting_structure": "a guess, made by putting other elements into another crystal's structure, and relaxing or resizing it with learned potentials"}, "values": {"r²SCAN_gap_without_the_coupling_eV": 0.29, "r²SCAN_gap_with_the_coupling_eV": 0.08, "valence_top_at": "near k = (0, 0, 1)", "conduction_bottom_at": "Γ", "valence_spin_splitting_meV": 0, "valence_spin_splitting_coefficient_α_eV_Å": 0, "conduction_spin_splitting_meV": 0, "conduction_spin_splitting_coefficient_α_eV_Å": 0}, "ground_state": {"method": "r²SCAN+rVV10", "program": "dft", "energy_above_hull_meV_per_atom": 0, "magnetic_order": "none"}, "notes_on_the_results": {"notes": ["In so narrow a gap the coupling may have inverted the bands, which this calculation doesn't check.", "Without the coupling, neither edge is a threefold level that lies clear of the other bands, so no split-off energy is given."]}, "run_times": {"this_property": ["r²SCAN single point, 2 runs (17 atoms): 16 s (49 k-points) and 22 s (100 k-points) on 4 vCPUs (AMD EPYC).", "r²SCAN single point with band energies (17 atoms, 49 k-points, bands at 36 k-points): 16 s on 16 vCPUs (AMD EPYC).", "r²SCAN single point with band energies, 2 runs (17 atoms, 49 k-points, bands at 3 k-points): 16 s each on 4 vCPUs (AMD EPYC).", "r²SCAN+SOC single point with band energies (17 atoms, 49 k-points, with a search for the band edges over many further k-points): 32 s on 16 vCPUs (AMD EPYC).", "Together these used 17 vCPU-minutes."]}}